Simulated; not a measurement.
{"formula": "KPO3", "space_group": "Pnma", "property": "band gap", "method": {"name": "HSE06, without phonons or spin–orbit coupling, but for the values that name the coupling", "program": "dft"}, "caution": "The crystal's structure or ground state is in some doubt; see the notes after the results.", "values": {"band_gap_eV": 6.8, "gap_type": "direct", "valence_top_at": "Γ", "conduction_bottom_at": "Γ", "least_direct_gap_eV": 6.8, "band_gap_with_spin_orbit_eV": 6.8}, "structure": {"cell": {"a": 4.451, "b": 5.832, "c": 12.434}, "sites": [["K", "4c", 0.2234, 0.25, 0.0918], ["P", "4c", 0.3286, 0.25, 0.8275], ["O", "4c", 0.1768, 0.25, 0.7094], ["O", "8d", 0.2316, 0.53, 0.384]], "relaxed_in": "r²SCAN", "starting_structure": "a calculated one from the Materials Project"}, "ground_state": {"method": "r²SCAN", "program": "dft", "energy_above_hull_meV_per_atom": 13, "band_gap_eV": 5.69, "magnetic_order": "none"}, "notes_on_the_results": {"notes": ["Spin–orbit coupling doesn't change the gap in r²SCAN on this structure, and so is taken not to change HSE06's.", "The remaining notes are on the crystal's structure and ground state.", "The crystal lies 13 meV per atom above another structure of this formula, one from the Materials Project in space group P2_1/c."], "on_the_method": {"known_error": "In our tests on 19 crystals other than halides to which it gave over 6 eV, HSE06 missed the measured gap, mostly an edge of absorption, by 0.65 eV on average, and was usually too narrow."}}, "run_times": {"this_property": ["HSE06 single point with band energies (20 atoms, 18 k-points, bands at 8 k-points): 20 s on 16 vCPUs (AMD EPYC).", "r²SCAN+SOC single point with band energies (20 atoms, 36 k-points, with a search for the band edges over many further k-points): 13 s on 16 vCPUs (AMD EPYC).", "Together these used 8.8 vCPU-minutes.", "Of these, the runs added for a study of the band edges with spin–orbit coupling (methods run: r²SCAN+SOC) used 3.5 vCPU-minutes.", "A calculation may also rest on runs that weren't added for it."]}}